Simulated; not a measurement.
{"film": "amorphous In–Ga–Zn oxide (In:Ga:Zn = 1:4:1)", "defect": "one H in an oxygen vacancy", "series": "Single H atoms in oxygen vacancies in amorphous In–Ga–Zn oxide (In:Ga:Zn = 1:4:1), from site to site", "method": "Plane-wave PAW DFT in our DFT code, at the one k-point (¼, ¼, ¼) and at the film's own fixed lattice. r²SCAN found the structures, with the middle of a smooth cutoff at 330 eV in the searches and then at 540 eV. HSE06, DD-PBE0 and HISS are single points at those structures, at 510 eV. DD-PBE0 has 1/ε∞ = 0.294 of exact exchange, by the film's calculated ε∞, and HISS is a double range-separated hybrid. An even number of electrons was relaxed without spin, and then tested for a lower magnetic state in r²SCAN, but in the hybrids only at saddles with a narrow gap. \"HSE06, relaxed\" is no single point, but has each structure converged again in HSE06. At each charge DFT relaxed starting structures about the site, and for a full shell that stayed there a learned potential proposed more. The lowest form at the site was taken, which needn't be the lowest in the cell. Where hops were searched, it then settled, step by step, into any lower minimum that it reaches with its electrons kept, either over less than 0.2 eV or, if that minimum is no hop away, by a way no higher than its lowest hop. Values are for the settled form unless they say otherwise. Only forms with the H on metal were searched, and a hydroxyl beside trapped electrons may lie lower. Further electrons count as the defect's if a metal within 4.2 Å of the H has a good share of them, so their trap may be a new bond beside it. Some starts at −1 moved metals or an O by 1 to 3 Å to make room for one, and how fast such a form arises is unknown. The learned potential followed up only the first round of those starts, and only where that gave a new or lower form. A formation energy has the Fermi level at the conduction edge, counts O from ½O₂ and H from ½H₂ at rest, and has Kumagai and Oba's correction for a charge's images. A level (q/q′) is the Fermi level at which those charges tie. Levels are counted from the same method's conduction edge in the perfect cell, with its atoms at rest, so a negative one is in the gap and a positive one in the band. That edge is at Γ, from a 2×2×2 mesh. Electrons that spread over more than a quarter of the atoms are the band's, and give no value. Atoms' shares and charges, lengths and harmonic wavenumbers are r²SCAN's. A free energy adds the ideal gas and three modes for each atom that comes or goes, and no other change in the film's vibrations or edges. To see whether the glass itself had relaxed, each full shell's form was undone, with any missing O put back in the best of up to 25 holes. A form one hop away wasn't, and may include such a gain. It's the end of one of the lowest few hops, and others may end lower. In, Ga and Zn count as bonded to O within 2.65, 2.35 and 2.5 Å, and to H within 2.45, 2.2 and 2.25. A bond to O is broken or made if it passes that by 0.15 Å on both sides. Coordinates are in Å from the O, the vacant site, the H or the middle of two H.", "film's_making": "The film is modelled by 8 cubic, periodic and stoichiometric cells of 174 atoms, with no surface and no hydrogen of their own. A learned potential cooled each from a melt, at 10 K/ps from 1,900 to 700 K, at no pressure. r²SCAN relaxed the cells to zero pressure, though a cube keeps a shear stress of about 1 GPa, and aged them: it put a vacancy (neutral, and +2) or a proton at each O, or a hydride beside each metal atom, relaxed, undid that and relaxed again, and kept any form that was over 0.04 eV lower with no O–O or metal–metal bond. A wider search can still find lower ones. A sputtered or ALD film isn't made so, and its structure may differ.", "known_errors": "At 34 sites r²SCAN's search was repeated with twice the effort and another seed. Of their 60 forms, 49 kept their energy within 0.05 eV. Seven came out lower, by up to 0.4 eV (about 30% of r²SCAN's gap), and four higher, by up to 0.75. Forms in five compositions were relaxed again in cells eight times as large, in r²SCAN at the lower cutoff and with no new search. Some bare vacancies then gave their electrons to the band, and fell by 0.4 to 1.5 eV (30% of r²SCAN's gap or more), so the small cell can hold forms that a film wouldn't. They were all three neutral ones whose filled level lay within 0.3 eV of the conduction edge, three of 13 from there to 0.7, and seven of nine at +1 within 0.6, but none of 13 deeper forms. With electrons kept at the defect, 39 levels moved by 0.05 eV (root mean square; 4% of that gap), and 81 formation energies by 0.06, but 20 others, in which more than five atoms move over 0.5 Å, by 0.18 (15%). At the same structures, 16 r²SCAN levels differed in VASP by 0.04 eV, and 40 formation energies by 0.07 (root mean squares; 3 and 5% of the gap). From each method's conduction edge, 29 levels lay on average 0.57 eV higher in r²SCAN than in the RPA with G₀W₀'s edge, and 0.40 higher in HSE06 (19 and 14% of G₀W₀'s gap). DD-PBE0's and HISS's differed from the RPA's by 2 and 5% of it (root mean squares), though their gaps are 17% wider. Those tests were made before starts that rearrange the film were added at −1. With about twice the starts, that form's energy then stayed within 0.05 eV at 11 of 16 sites, fell at two, by up to 0.7 eV (about half of r²SCAN's gap), and rose at three, by up to 0.5. In cells eight times as large, 20 forms with two electrons trapped beside one H were relaxed again too. Five of the nine whose filled level lay over r²SCAN's conduction edge or within 0.3 eV of it gave them to the band, but none of 11 deeper ones. With their electrons kept, their levels moved by 0.05 eV (root mean square; 3% of r²SCAN's gap). ", "lab_check": "We found no measured thermodynamic level or formation energy of this defect in an amorphous film, so those and their trends with composition are unchecked. In crystalline ZnO, r²SCAN makes H on an O site a shallow donor, as is observed. Five of hydrogen's harmonic wavenumbers in crystalline ZnO and In₂O₃ were 5.3% from measured ones in r²SCAN (root mean square, with the stretches' anharmonicity taken out), which just misses our bar of 5%. This defect's two were 8% low and 5% high. HSE06's gap of amorphous InGaZnO₄ is 21% under measured ones, and DD-PBE0's and HISS's are 8 to 9% over.", "cell": {"atoms": "In12 Ga48 Zn12 O102", "side_Å": 12.82, "film's_density_g/cm³": 5.53}, "site": "cell 2, site 164 (Ga3), an O that was chosen at random, apart from its cell's others", "that_O_in_the_perfect_film": {"its_metals_(and_how_many_O_each_has)": "Ga at 1.83 Å (4 O), Ga at 1.92 Å (4 O), Ga at 2.15 Å (5 O)", "Bader_charge_e": -1.33, "electron's_potential_energy_over_the_mean_at_O_eV": -0.16, "atoms_within_3.5_Å_xyz": "O 0.00 0.00 0.00; Ga -0.10 -1.56 -0.95; Ga -1.62 0.24 1.01; Ga 1.09 1.15 1.45; O -0.65 1.32 2.14; Ga 1.90 -1.63 1.32; O 0.61 -2.77 0.39; O 2.74 0.16 0.94; O -2.47 -1.42 1.13; O -1.77 -1.96 -1.55; O 1.59 2.59 0.42; O -2.88 1.07 -0.07; O 1.03 -0.82 2.79; Ga -2.03 2.08 -1.32; O -1.12 1.39 -2.72; Zn 0.79 1.21 -2.97; O 1.00 -2.33 -2.22; O -1.12 3.23 -0.24; O 2.42 0.10 -2.45"}, "cell's_gap_eV": {"r²SCAN": 1.83, "HSE06": 2.99, "DD-PBE0": 4.13, "HISS": 3.94, "HSE06, relaxed": 3.02}, "calculated_static_permittivity_in_the_correction": 11.9, "charges": [{"charge": "+1", "starting_structures": "28", "hydrogen_is": "H on metal", "hydrogen": [{"nearest_O_Å": 2.831, "its_metals": "Ga at 1.56 Å (3 O)", "Bader_charge_e": -0.4}], "from_the_chosen_site_Å": 0.63, "film's_change": {"furthest_move": "Ga by 1.03 Å", "move_over_0.5_Å": "1 Ga", "bonds_made": "1 Ga–O"}, "atoms_within_3.5_Å_xyz": "H 0.00 0.00 0.00; Ga -0.33 -1.46 -0.43; Ga 0.84 1.18 2.26; Zn 0.49 1.19 -2.40; O 0.28 -2.64 0.98; O 2.15 0.07 -1.90; O 2.47 0.17 1.49; O -1.44 1.34 -2.13; O -2.02 -1.91 -0.94; Ga 1.66 -1.61 1.87; O 0.70 -2.39 -1.68; O 1.28 2.54 1.07; O -0.96 1.34 2.67; Ga -2.33 2.01 -0.70; Ga 3.20 -0.02 -0.30; O 2.70 -2.04 0.30; O -3.21 1.08 0.59; O 0.78 -0.70 3.30", "H's_wavenumbers_cm⁻¹": [1881, 652, 597], "formation_energy_eV": {"r²SCAN": 3.49, "HSE06": 3.67, "DD-PBE0": 4.22, "HISS": 4.44, "HSE06, relaxed": 3.7}, "of_which_the_images'_correction_in_r²SCAN_eV": 0.09, "a_lower_form_one_hop_away": {"hop": "H moves among the metals", "barrier_in_r²SCAN_eV": 1.18, "formation_energy_eV": {"r²SCAN": 3.28, "HSE06": 3.28, "DD-PBE0": 3.75, "HISS": 3.73, "HSE06, relaxed": 3.3}}, "to_add_for_a_free_energy_eV": {"for its O, against 0.2 bar of O₂": {"100 °C": -0.39}, "for its H, against 0.05 bar of H₂": {"100 °C": 0.31}, "note": "Those two gases can't be in equilibrium together. In H₂, water sets a far lower potential for O, which wasn't calculated."}}, {"charge": "0", "starting_structures": "11, of which 10 gave electrons to the conduction band", "hydrogen_is": "H on metal", "hydrogen": [{"nearest_O_Å": 2.204, "its_metals": "Ga at 1.70 Å (5 O), Ga at 1.77 Å (5 O)", "Bader_charge_e": -0.48}], "trapped_electrons": {"of_the_highest_filled_level": "Ga with 3 O has 23% (and gains 0.45 e), Zn with 3 O has 21% (and gains 0.27 e)", "closest_of_those_metals": "Ga–Zn at 2.56 Å, against 3.02 in the perfect film"}, "from_the_chosen_site_Å": 1.05, "film's_change": {"furthest_move": "O by 2.05 Å", "move_over_0.5_Å": "1 O and 1 Ga", "bonds_broken": "1 Ga–O and 1 Zn–O", "bonds_made": "1 In–O and 2 Ga–O"}, "trapped_electrons'_Kohn–Sham_level_eV": {"r²SCAN": -0.9, "HSE06": -1.64, "DD-PBE0": -2.71, "HISS": -2.4, "HSE06, relaxed": -1.57}, "formation_energy_eV": {"r²SCAN": 5.94, "HSE06": 5.91, "DD-PBE0": 5.98, "HISS": 6.28, "HSE06, relaxed": 5.9}}, {"charge": "−1", "starting_structures": "71, of which 33 gave electrons to the conduction band, 7 went to another place or bonding and 1 trapped their charge elsewhere in the film", "hydrogen_is": "H on metal", "hydrogen": [{"nearest_O_Å": 2.584, "its_metals": "Ga at 1.62 Å (3 O), Ga at 2.15 Å (2 O)", "Bader_charge_e": -0.48}], "trapped_electrons": {"of_the_highest_filled_level": "Ga with 2 O has 27% (and gains 0.91 e), Zn with 4 O has 14% (and gains 0.22 e)", "closest_of_those_metals": "Ga–Zn at 2.40 Å, against 3.54 in the perfect film"}, "from_the_chosen_site_Å": 0.36, "film's_change": {"furthest_move": "Ga by 1.19 Å", "move_over_0.5_Å": "1 Ga", "bonds_broken": "1 Ga–O"}, "atoms_within_3.5_Å_xyz": "H 0.00 0.00 0.00; Ga -1.31 0.42 0.86; Ga -0.02 -0.68 -2.04; O -0.40 1.55 2.03; Ga 1.41 1.46 1.63; O -2.27 -1.19 1.02; Ga 2.17 -1.38 1.23; O -1.60 -1.64 -1.79; O -2.61 1.30 -0.15; O 1.09 -2.72 0.39; O 1.29 -0.50 2.69; O 2.95 0.46 0.90; Ga -1.90 2.42 -1.40; Zn 0.93 1.31 -2.98; O 1.80 2.85 0.47; O 1.13 -2.19 -2.39", "H's_wavenumbers_cm⁻¹": [1623, 749, 616], "trapped_electrons'_Kohn–Sham_level_eV": {"r²SCAN": -0.09, "HSE06": -0.71, "DD-PBE0": -1.7, "HISS": -1.25, "HSE06, relaxed": -0.83}, "formation_energy_eV": {"r²SCAN": 5.09, "HSE06": 4.72, "DD-PBE0": 4.31, "HISS": 4.69, "HSE06, relaxed": 4.67}, "of_which_the_images'_correction_in_r²SCAN_eV": 0.11, "to_add_for_a_free_energy_eV": {"for its O, against 0.2 bar of O₂": {"100 °C": -0.39}, "for its H, against 0.05 bar of H₂": {"100 °C": 0.3}, "note": "Those two gases can't be in equilibrium together. In H₂, water sets a far lower potential for O, which wasn't calculated."}}], "level_(+1/−1)_from_the_conduction_edge_eV": {"r²SCAN": 0.8, "HSE06": 0.53, "DD-PBE0": 0.05, "HISS": 0.12, "HSE06, relaxed": 0.49}, "that_level_with_the_lower_forms_one_hop_away_eV": {"r²SCAN": 0.9, "HSE06": 0.72, "DD-PBE0": 0.28, "HISS": 0.48, "HSE06, relaxed": 0.69}, "stable_charge_at_the_conduction_edge,_before_any_hop": {"r²SCAN": "+1", "HSE06": "+1", "DD-PBE0": "+1", "HISS": "+1", "HSE06, relaxed": "+1"}, "those_methods_agree_on_it": true, "formation_energy_of_this_site's_vacancy_with_no_H,_before_any_settling_elsewhere,_by_charge_eV": {"+2": {"r²SCAN": 3.93, "HSE06": 4.17, "DD-PBE0": 5.2, "HISS": 5.3, "HSE06, relaxed": 4.22}, "0": {"r²SCAN": 4.03, "HSE06": 3.86, "DD-PBE0": 3.94, "HISS": 4.22, "HSE06, relaxed": 3.86}}, "energy_of_filling_it_from_H₂,_for_each_H,_with_electrons_at_the_conduction_edge_eV": {"from charge 0 to +1": {"r²SCAN": -0.54, "HSE06": -0.19, "DD-PBE0": 0.28, "HISS": 0.23, "HSE06, relaxed": -0.16}, "from charge +2 to +1": {"r²SCAN": -0.44, "HSE06": -0.51, "DD-PBE0": -0.99, "HISS": -0.86, "HSE06, relaxed": -0.52}}, "notes": ["At charge 0, the program warns of unconfirmed_state in r²SCAN, HSE06, DD-PBE0, HISS and relaxed HSE06.", "At charge 0, the form given is a separate and much higher structure, and not the lowest charge's form with one electron fewer, so no level is taken from it.", "At charge −1, in r²SCAN, the highest filled level lies over the conduction edge or within 0.3 eV of it, so in a larger cell the band may take its electrons.", "At charge −1, a start whose charge was trapped further off, and so doesn't count as this defect's, lay 0.6 eV lower in the search."], "note_on_the_runs": "A run of rough relaxations has up to four, with the time of all and the steps of the longest.", "run_times": ["rough r²SCAN relaxations of a search, in our DFT code, 20 runs (174 atoms): 53 to 486 s each on 8 vCPUs (AMD EPYC).", "relaxations with a learned potential, and not DFT, 2 runs (174 atoms): 6 to 7 s each on one shared H100.", "rough r²SCAN relaxations of a search, in our DFT code, 28 runs (174 atoms): 106 to 2,218 s each on 4 vCPUs (AMD EPYC, Intel Xeon).", "r²SCAN relaxation and single point, in our DFT code, 4 runs (174 atoms): 178 to 824 s each on 8 vCPUs (AMD EPYC, Intel Xeon).", "single points in HSE06, DD-PBE0, HISS, with the search for lower states, in our DFT code, 4 runs (174 atoms): 41 to 207 s each on one H100.", "HSE06 relaxation and single point, in our DFT code, 4 runs (174 atoms): 23 to 72 s each on one H100.", "r²SCAN force constants by finite differences, in our DFT code, 3 runs (174 atoms): 175 to 613 s each on 8 vCPUs (AMD EPYC, Intel Xeon).", "the molecule O₂ in each method, in our DFT code (2 atoms): 68 s on one H200.", "the molecule H₂ in each method, in our DFT code (2 atoms): 68 s on one H200.", "single points in r²SCAN, HSE06, DD-PBE0, HISS, with the search for lower states, in our DFT code (174 atoms): 160 s on one H100.", "single points in HSE06, with the search for lower states, in our DFT code (174 atoms): 41 s on one H100."]}